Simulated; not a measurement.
{"formula": "Pr3SbO7", "space_group": "Cmcm", "property": "elastic stiffness", "method": {"name": "r²SCAN, from the stresses under strains of about 1% with the atoms relaxed, at 0 K", "program": "our DFT code", "known_error": "In our tests of r²SCAN on semiconductors and insulators without moments, the bulk modulus was typically 6% from the measured one (167 crystals), and the shear modulus 4%, mostly too high (57)."}, "notes": ["The constants are the independent ones, in Voigt's notation, with x along a and y in the plane of a and b.", "The first three moduli are a polycrystal's, as Hill's means of Reuss's and Voigt's bounds, and they give the sound speeds and the Debye temperature. The hydrostatic bulk modulus is a single crystal's, in the limit of zero pressure. The minimum conductivity is Cahill's estimate of what vibrations alone would carry in the same solid fully disordered, at high temperature, and isn't the crystal's.", "An elastically stable crystal can still have unstable vibrations.", "With 4f held in the core, any softening from those electrons' order or their response to a strain is left out. In our tests on 19 such crystals of trivalent lanthanides, eight of them elements, the bulk modulus was typically 4% from the measured one.", "The values leave out spin–orbit coupling.", "The remaining notes are on the crystal's structure and ground state.", "Pr is calculated as trivalent, with its 4f electrons held in the core, so their moment and levels are left out. Its PAW file is pslibrary's, regenerated with an added f projector that was set by agreement with VASP.", "Pr's filled 4f level can really lie above the anions' bands, and narrow the gap greatly.", "The gap in r²SCAN is usually too narrow, unless a real 4f level lies inside it.", "The ground state's values with spin–orbit coupling are our DFT code's without it, plus the changes that VASP finds in r²SCAN, since our DFT code can't add it with our PAW files that hold 4f electrons in the core."], "values": {"bulk_modulus_GPa": 137, "shear_modulus_GPa": 75.7, "young_modulus_GPa": 192, "poisson_ratio": 0.27, "elastically_stable": true, "elastic_constants_GPa": {"C11": 271, "C12": 99.1, "C13": 124, "C22": 194, "C23": 54.8, "C33": 255, "C44": 64.2, "C55": 99.0, "C66": 76.1}, "density_g_per_cm3": 6.73, "hydrostatic_bulk_modulus_GPa": 133, "bulk_modulus_bounds_GPa": [133, 142], "shear_modulus_bounds_GPa": [74.0, 77.3], "universal_anisotropy_index": 0.29, "bulk_over_shear_modulus": 1.81, "young_moduli_along_x_y_z_GPa": [182, 157, 198], "linear_compressibilities_along_x_y_z_per_TPa": [1.11, 3.86, 2.56], "longitudinal_sound_speed_km_per_s": 5.95, "transverse_sound_speed_km_per_s": 3.35, "mean_sound_speed_km_per_s": 3.73, "debye_temperature_K": 453, "minimum_lattice_thermal_conductivity_W_per_m_K": 1.2}, "structure": {"cell": {"a": 11.05, "b": 7.595, "c": 7.716}, "sites": [["Pr", "4a", 0, 0, 0], ["Pr", "8g", 0.226, 0.2959, 0.25], ["Sb", "4b", 0, 0.5, 0], ["O", "4c", 0, 0.4221, 0.25], ["O", "8g", 0.1314, 0.0219, 0.25], ["O", "16h", 0.125, 0.3158, 0.5346]], "relaxed_in": "r²SCAN", "starting_structure": "a calculated one from the Materials Project"}, "ground_state": {"method": "r²SCAN", "program": "our DFT code", "energy_above_hull_meV_per_atom": 0, "magnetic_order_without_4f_moments": "none"}, "run_times": {"this_property": ["Our DFT code, r²SCAN relaxation in a fixed cell for the elastic constants, 7 runs (22 atoms, 60 k-points): from 9 s (1 step) to 20 s (5 steps) on 16 vCPUs (AMD EPYC), summing to 1.9 min."]}}